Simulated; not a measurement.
{"formula": "Ba2NiRuSi2", "space_group": "P-4m2", "property": "plasma frequency and Fermi velocity", "method": {"name": "r²SCAN+rVV10", "program": "The DFT code and BoltzTraP2 26.3.1", "known_error": "In our tests on 28 metals, its plasma frequencies missed the measured ones by 13% in the median and were mostly too high, most of all in the magnets Fe and FeSn, at 1.7 and 2.6 times the measured."}, "notes": ["BoltzTraP2 interpolated the bands from 84 irreducible k-points. The sums over the Fermi surface are at 300 K, without spin–orbit coupling. The plasma frequency is Drude's, unscreened. All electrons are taken to have one mean free path λ, which isn't calculated. Correlations that make electrons heavier are left out.", "These are the figures of the magnetic order that is given, and can change much with that order."], "values": {"plasma_frequency_eV": 2.26, "rms_fermi_velocity_1e5_m_per_s": 3.36, "resistivity_times_mean_free_path_1e-16_ohm_m2": 33.8, "lowest_plasma_frequency_eV": 1.29, "highest_plasma_frequency_eV": 2.61, "resistivity_times_mean_free_path_along_best_axis_1e-16_ohm_m2": 25.9, "resistivity_times_mean_free_path_along_worst_axis_1e-16_ohm_m2": 87.0}, "structure": {"cell": {"a": 4.011, "c": 9.936}, "sites": [["Ba", "2g", 0, 0.5, 0.2948], ["Ni", "1a", 0, 0, 0], ["Ru", "1b", 0.5, 0.5, 0], ["Si", "2g", 0, 0.5, 0.8805]], "relaxed_in": "r²SCAN+rVV10", "starting_structure": "a calculated one from the Open Quantum Materials Database"}, "ground_state": {"method": "r²SCAN+rVV10", "program": "dft", "energy_above_hull_meV_per_atom": 0, "magnetic_order": "antiferromagnetic"}, "notes_on_the_results": {"notes": ["The plasma frequency is 2.61 eV in the ab plane and 1.29 along c, with a root mean square of 2.26. On their own k-mesh, these sums have 0.46 states per eV and atom at the Fermi level.", "The resistivity times λ is 25.9 × 10⁻¹⁶ Ω m² in the ab plane and 87.0 along c, with a harmonic mean of 33.8.", "The remaining notes are on the crystal's structure and ground state.", "Each spin is spread over several atoms or lies between them. The spin density's absolute value adds up to 0.74 μB per formula unit, and the moments within atomic spheres, without their signs, to 0.10. The state that counts as parallel spins has a net moment of 0.70 μB per formula unit. DFT often gives a metal weak moments that the real one lacks, so this one's may not be real."]}, "run_times": {"this_property": ["r²SCAN+rVV10 single point with band energies, 2 runs (12 atoms, 288 k-points, spin-polarised): 2.1 min (bands at 40 k-points) and 6.2 min (bands at 84 k-points) on 4 vCPUs (Intel Xeon).", "r²SCAN+rVV10 single point with band energies (12 atoms, 288 k-points, bands at 320 k-points, spin-polarised): 8.7 min on 16 vCPUs (Intel Xeon).", "BoltzTraP2, band interpolation and Boltzmann transport, 2 runs (12 atoms, 18 bands): 6 s (40 irreducible k-points) and 6 s (84 irreducible k-points) on 4 vCPUs (AMD EPYC).", "Together these used 2.9 vCPU-hours."]}}